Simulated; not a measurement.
{"formula": "Zr4RhPt", "space_group": "Cmmm", "property": "relaxed structure and formation energy", "method": {"name": "r²SCAN", "program": "dft", "known_error": "On alloys and other crystals with few anions or none in our tests, it missed measured formation enthalpies by 0.05 eV per atom and volumes by 1.5% on average. Its competing phases and elements may have used any of our builds. Put on one zero, their energies agreed within 0.13 meV per atom in nine of ten, but about one magnetic run in fifty ended in another state."}, "notes": ["A learned potential took the relaxation's first steps, and DFT finished it. No distortion of lower symmetry was looked for, except any that an order of spins or orbitals brings, so the crystal may be unstable against one.", "The values with spin–orbit coupling rest on a further run, with no atom moved. All the others leave it out.", "The hull is built from a list of measured and predicted phases of these elements, in the same method. Most of those were relaxed by a learned potential and then loosely by DFT, which in a few left the potential's cell as it was.", "In our tests the cohesive energies of 22 transition metals missed by 0.4 eV per atom on average, and a compound carries its elements' errors in proportion.", "The states at the Fermi level are averaged over about 0.1 eV.", "A label such as Zr1 counts that element's sites, in the structure's order.", "The formation energy is relative to ω-Zr (lower in r²SCAN than its usual form), fcc Rh and fcc Pt."], "structure": {"cell": {"a": 4.725, "b": 10.551, "c": 4.722}, "sites": [["Zr", "4i", 0, 0.3447, 0], ["Zr", "4j", 0, 0.1545, 0.5], ["Rh", "2a", 0, 0, 0], ["Pt", "2c", 0.5, 0, 0.5]], "relaxed_in": "r²SCAN", "before_relaxation": {"source": "a calculated one from the Open Quantum Materials Database", "space_group": "Cmmm", "cell": {"a": 4.737, "b": 10.571, "c": 4.738}, "sites": [["Zr", "4i", 0, 0.3444, 0], ["Zr", "4j", 0, 0.1547, 0.5], ["Rh", "2a", 0, 0, 0], ["Pt", "2c", 0.5, 0, 0.5]]}}, "values": {"formation_energy_eV_per_atom": -0.681, "energy_above_hull_meV_per_atom": 31, "cohesive_energy_eV_per_atom": 6.33, "band_gap_eV": 0.0, "states_at_fermi_level_per_eV_per_atom": 0.61, "unenhanced_sommerfeld_coefficient_mJ_per_K2_per_mol_of_atoms": 1.44, "density_g_per_cm3": 9.35, "volume_Å3_per_atom": 19.61, "magnetic_order": "none", "formation_energy_with_spin_orbit_eV_per_atom": -0.675, "band_gap_with_spin_orbit_eV": 0.0, "states_at_fermi_level_with_spin_orbit_per_eV_per_atom": 0.62, "dimensions_of_bonding": 3, "is_polar": false, "nearest_neighbours_Å": {"Zr–Pt": 2.87, "Zr–Rh": 2.87}, "neighbours": {"Zr1": "2 Pt at 2.87 Å, 2 Rh at 2.87 Å and 9 Zr at 3.09 to 3.34 Å", "Zr2": "2 Rh at 2.87 Å, 2 Pt at 2.87 Å and 9 Zr at 3.10 to 3.34 Å", "Rh": "8 Zr at 2.87 Å and 4 Pt at 3.34 Å", "Pt": "8 Zr at 2.87 Å and 4 Rh at 3.34 Å"}, "lowest_mixture_of_other_formulas": [{"formula": "Zr3Pt", "space_group": "I-42m", "share_of_atoms": 0.667, "formation_energy_eV_per_atom": -0.63, "structure_is_from": "our own calculations"}, {"formula": "ZrRh", "space_group": "Pnma", "share_of_atoms": 0.333, "formation_energy_eV_per_atom": -0.871, "structure_is_from": "the Materials Project"}], "energy_above_that_mixture_meV_per_atom": 30}, "notes_on_the_results": {"notes": ["The crystal lies 31 meV per atom above another structure of this formula, one from Alexandria in space group I422. That structure has a formation energy of −0.712 eV per atom and 20.1 Å³ per atom, and is listed with 6 atoms in its primitive cell. On its own mesh of k-points, that structure's gap is zero in r²SCAN.", "No lower state came from starting with parallel spins."]}, "run_times": {"relaxation_and_ground_state": ["The learned potential PET-MAD, first guess at the structure, which DFT may not use (6 atoms): 13 s on 4 vCPUs (AMD EPYC).", "r²SCAN single point, 5 runs (6 atoms): from 6 s (256 k-points, light settings) to 21 s (256 k-points, spin-polarised, light settings) on 4 vCPUs, summing to 67 s.", "r²SCAN relaxation (6 atoms, 320 k-points, 6 steps): 18 s on 4 vCPUs (AMD EPYC).", "r²SCAN relaxation (6 atoms, 864 k-points, 4 steps): 8 s on 16 vCPUs (AMD EPYC).", "r²SCAN single point with band energies (6 atoms, 420 k-points, bands at 324 k-points): 6 s on 16 vCPUs (AMD EPYC).", "r²SCAN single point with density of states (6 atoms, 162 k-points, 1,296-point k-mesh for the density of states): 12 s on 4 vCPUs (Intel Xeon).", "r²SCAN+SOC single point with density of states (6 atoms, 162 k-points, 1,296-point k-mesh for the density of states): 17 s on 16 vCPUs (AMD EPYC).", "Together these used 16 vCPU-minutes."]}}